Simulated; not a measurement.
{"formula": "MnF2", "space_group": "P4_2/mnm", "property": "the optical frequencies, with the atoms that move in each", "method": {"name": "lattice dynamics at Γ, starting from the crystal as relaxed in optB86b-vdW", "program": "VASP 6.6.1", "run_in": "optB86b-vdW", "as_run": ["VASP calculated the vibrations at Γ from displacements in optB86b-vdW, for the relaxed crystal, in its magnetic order."], "in_general": "The harmonic frequencies at the zone centre of the primitive cell are calculated in the ground state's own method and magnetic order, for a metal or an insulator. They leave out the longitudinal shift, anharmonicity and the rest of the zone, so they can't show that a crystal is stable. Against 15 or more crystals' measurements, r²SCAN's and HSE06's highest frequency was typically 2 or 3% off, more if soft. Our DFT code gives the force constants, or VASP the forces on displaced atoms, from which our own scripts take them. The scripts impose the crystal's symmetry and the acoustic sum rule, and find the modes."}, "notes": ["VASP calculated the vibrations at Γ from displacements in optB86b-vdW, for the relaxed crystal, in its magnetic order."], "values": {"lowest_optical_vibration_at_Γ_in_cm⁻¹": 46, "highest_vibration_at_Γ_without_the_longitudinal_shift_in_cm⁻¹": 454}, "structure": {"cell": {"a": 4.88, "c": 3.306}, "sites": [["Mn", "2a", 0, 0, 0], ["F", "4f", 0.3033, 0.3033, 0]], "relaxed_in": "optB86b-vdW", "starting_structure": "a measured one from the Crystallography Open Database"}, "notes_on_the_results": {"notes": ["Optical vibrations at Γ in cm⁻¹, each with the element that has the largest share of its kinetic energy: 46 (100% F), 111 (79% Mn), 145 (×2, 74% F), 213 (100% F), 216 (×2, 100% F), 248 (×2, 98% Mn), 256 (59% F), 301 (79% F), 308 (100% F), 347 (×2, 83% F), 454 (100% F). In a polar crystal these are the transverse frequencies.", "Each element's frequency in cm⁻¹, if one of its atoms moved in every primitive cell, all in step, with the other atoms held, as a root mean square over sites and directions: Mn 195 and F 256. That leaves out the forces between an atom and its own copies, the nearest 3.3 Å away, so an atom that moved alone could be far faster. The root mean square of all the frequencies at Γ, with the three acoustic ones as zero, is 238 cm⁻¹."]}, "run_times": {"this_calculation": ["VASP, optB86b-vdW forces in one displaced cell for Γ phonons, 5 runs (6 atoms, 180 k-points, spin-polarised): 92 s to 3.1 min each on 16 vCPUs, summing to 9.8 min."]}}